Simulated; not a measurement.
{"series": "Ions by the loss of OMe from MH(OMe), in the gas", "what_changes": "the central atom, M", "about": "These values are gathered from the members' own records, and the series may have further members that aren't given here. A pair of members is compared in the methods that have both. The methods disagree on it if two put it in opposite orders, each by more than any stated margin, and it's otherwise too close to tell if one is within that margin. Signs are counted likewise. A percentage is null where the mean size is within the margin. Agreement between methods doesn't show that they're right.", "quantities": [{"quantity": "the threshold at 0 K of dissociative attachment, with the electron on what is lost, in eV", "methods_and_checks": ["A threshold is the least energy that an electron has to bring for the parts at rest, with no barrier or resonance calculated, and a negative one means that the step gives out energy. Single points in PySCF, in a triple-zeta basis with diffuse functions (quadruple zeta for CCSD(T)), on ωB97X-D3(BJ) structures, with a shared spin–orbit shift and, unless the value is vertical, zero-point energy. A member may never have been made. Each ion has the lowest form that any start reached. Other isomers weren't searched for, and may lie lower. Thresholds of attachment aren't checked against measurements."], "members": [{"member": "e⁻ + MgH(OMe) → MgH + OCH3⁻", "ωB97M-V": 2.7, "PBE0-D3(BJ)": 2.48, "r²SCAN-D4": 2.48, "B2GP-PLYP-D3(BJ)": 2.68, "CCSD(T)": 2.73}, {"member": "e⁻ + ZnH(OMe) → ZnH + OCH3⁻", "ωB97M-V": 2.18, "PBE0-D3(BJ)": 2.09, "r²SCAN-D4": 2.1, "B2GP-PLYP-D3(BJ)": 2.23, "CCSD(T)": 2.34}, {"member": "e⁻ + BH(OMe) → BH + OCH3⁻", "ωB97M-V": 3.53, "PBE0-D3(BJ)": 3.89, "r²SCAN-D4": 3.99, "B2GP-PLYP-D3(BJ)": 3.7, "CCSD(T)": 3.45}, {"member": "e⁻ + AlH(OMe) → AlH + OCH3⁻", "ωB97M-V": 1.77, "PBE0-D3(BJ)": 2.0, "r²SCAN-D4": 2.17, "B2GP-PLYP-D3(BJ)": 2.0, "CCSD(T)": 1.9}, {"member": "e⁻ + GaH(OMe) → GaH + OCH3⁻", "ωB97M-V": 0.75, "PBE0-D3(BJ)": 0.88, "r²SCAN-D4": 1.02, "B2GP-PLYP-D3(BJ)": 0.92, "CCSD(T)": 0.82}, {"member": "e⁻ + InH(OMe) → InH + OCH3⁻", "ωB97M-V": 0.3, "PBE0-D3(BJ)": 0.36, "r²SCAN-D4": 0.48, "B2GP-PLYP-D3(BJ)": 0.33, "CCSD(T)": 0.28}, {"member": "e⁻ + SiH(OMe) → SiH + OCH3⁻", "ωB97M-V": 3.2, "PBE0-D3(BJ)": 3.04, "r²SCAN-D4": 3.01, "B2GP-PLYP-D3(BJ)": 3.13, "CCSD(T)": 3.14}, {"member": "e⁻ + GeH(OMe) → GeH + OCH3⁻", "ωB97M-V": 2.26, "PBE0-D3(BJ)": 2.23, "r²SCAN-D4": 2.24, "B2GP-PLYP-D3(BJ)": 2.33, "CCSD(T)": 2.29}, {"member": "e⁻ + SnH(OMe) → SnH + OCH3⁻", "ωB97M-V": 1.75, "PBE0-D3(BJ)": 1.73, "r²SCAN-D4": 1.74, "B2GP-PLYP-D3(BJ)": 1.82, "CCSD(T)": 1.8}, {"member": "e⁻ + PH(OMe) → PH + OCH3⁻", "ωB97M-V": 1.91, "PBE0-D3(BJ)": 1.82, "r²SCAN-D4": 1.76, "B2GP-PLYP-D3(BJ)": 1.82, "CCSD(T)": 1.78}, {"member": "e⁻ + AsH(OMe) → AsH + OCH3⁻", "ωB97M-V": 1.3, "PBE0-D3(BJ)": 1.29, "r²SCAN-D4": 1.26, "B2GP-PLYP-D3(BJ)": 1.31, "CCSD(T)": 1.25}, {"member": "e⁻ + SH(OMe) → SH + OCH3⁻", "ωB97M-V": 1.07, "PBE0-D3(BJ)": 1.02, "r²SCAN-D4": 0.91, "B2GP-PLYP-D3(BJ)": 0.96, "CCSD(T)": 0.99}, {"member": "e⁻ + SeH(OMe) → SeH + OCH3⁻", "ωB97M-V": 0.6, "PBE0-D3(BJ)": 0.63, "r²SCAN-D4": 0.57, "B2GP-PLYP-D3(BJ)": 0.61, "CCSD(T)": 0.64}, {"member": "e⁻ + TeH(OMe) → TeH + OCH3⁻", "ωB97M-V": 0.46, "PBE0-D3(BJ)": 0.48, "r²SCAN-D4": 0.42, "B2GP-PLYP-D3(BJ)": 0.5, "CCSD(T)": 0.53}], "agreement": {"margin": 0.05, "all methods": {"on_each_member's_sign": {"agree": 14, "disagree": 0}, "on_each_pair's_order": {"agree": 84, "disagree": 4, "too_close_to_tell": 3}}, "PBE0-D3(BJ) against ωB97M-V": {"on_each_member's_sign": {"agree": 14, "disagree": 0}, "on_each_pair's_order": {"agree": 89, "disagree": 1, "too_close_to_tell": 1}, "mean_difference": 0.0114, "mean_absolute_difference_as_percent_of_the_mean_size": 6.3, "mean_absolute_difference_in_changes_between_members_as_percent_of_their_mean_size": 14.1}, "r²SCAN-D4 against ωB97M-V": {"on_each_member's_sign": {"agree": 14, "disagree": 0}, "on_each_pair's_order": {"agree": 85, "disagree": 4, "too_close_to_tell": 2}, "mean_difference": 0.0264, "mean_absolute_difference_as_percent_of_the_mean_size": 9.5, "mean_absolute_difference_in_changes_between_members_as_percent_of_their_mean_size": 20.1}, "B2GP-PLYP-D3(BJ) against ωB97M-V": {"on_each_member's_sign": {"agree": 14, "disagree": 0}, "on_each_pair's_order": {"agree": 87, "disagree": 1, "too_close_to_tell": 3}, "mean_difference": 0.04, "mean_absolute_difference_as_percent_of_the_mean_size": 4.8, "mean_absolute_difference_in_changes_between_members_as_percent_of_their_mean_size": 9.6}, "CCSD(T) against ωB97M-V": {"on_each_member's_sign": {"agree": 14, "disagree": 0}, "on_each_pair's_order": {"agree": 87, "disagree": 1, "too_close_to_tell": 3}, "mean_difference": 0.0114, "mean_absolute_difference_as_percent_of_the_mean_size": 4.2, "mean_absolute_difference_in_changes_between_members_as_percent_of_their_mean_size": 8.3}}}, {"quantity": "the threshold at 0 K of dissociative ionisation, in eV", "methods_and_checks": ["A threshold is the least energy that an electron has to bring for the parts at rest, with no barrier or resonance calculated, and a negative one means that the step gives out energy. Single points in PySCF, in a triple-zeta basis with diffuse functions (quadruple zeta for CCSD(T)), on ωB97X-D3(BJ) structures, with a shared spin–orbit shift and, unless the value is vertical, zero-point energy. A member may never have been made. Each ion has the lowest form that any start reached. Other isomers weren't searched for, and may lie lower. The check that follows covers only the members that are marked as within it. On 16 measured thresholds of dissociative ionisation (of halomethanes, three hydrides and three carbonyls), ωB97M-V is off by a mean of 0.25 eV (2.1%), which passes the limit of 3% that was set beforehand, as do its trends."], "members": [{"member": "e⁻ + MgH(OMe) → MgH⁺ + OCH3 + 2 e⁻", "ωB97M-V": 11.01, "PBE0-D3(BJ)": 10.92, "r²SCAN-D4": 10.96, "B2GP-PLYP-D3(BJ)": 11.14, "CCSD(T)": 11.19}, {"member": "e⁻ + ZnH(OMe) → ZnH⁺ + OCH3 + 2 e⁻", "ωB97M-V": 11.46, "PBE0-D3(BJ)": 11.4, "r²SCAN-D4": 11.59, "B2GP-PLYP-D3(BJ)": 11.6, "CCSD(T)": 11.69}, {"member": "e⁻ + BH(OMe) → BH⁺ + OCH3 + 2 e⁻", "ωB97M-V": 14.74, "PBE0-D3(BJ)": 14.79, "r²SCAN-D4": 14.74, "B2GP-PLYP-D3(BJ)": 14.72, "CCSD(T)": 14.77}, {"member": "e⁻ + AlH(OMe) → AlH⁺ + OCH3 + 2 e⁻", "ωB97M-V": 11.44, "PBE0-D3(BJ)": 11.51, "r²SCAN-D4": 11.57, "B2GP-PLYP-D3(BJ)": 11.61, "CCSD(T)": 11.73}, {"member": "e⁻ + GaH(OMe) → GaH⁺ + OCH3 + 2 e⁻", "ωB97M-V": 10.66, "PBE0-D3(BJ)": 10.61, "r²SCAN-D4": 10.75, "B2GP-PLYP-D3(BJ)": 10.77, "CCSD(T)": 10.85}, {"member": "e⁻ + InH(OMe) → InH⁺ + OCH3 + 2 e⁻", "ωB97M-V": 9.78, "PBE0-D3(BJ)": 9.65, "r²SCAN-D4": 9.75, "B2GP-PLYP-D3(BJ)": 9.78, "CCSD(T)": 9.86}, {"member": "e⁻ + SiH(OMe) → SiH⁺ + OCH3 + 2 e⁻", "ωB97M-V": 12.39, "PBE0-D3(BJ)": 12.49, "r²SCAN-D4": 12.6, "B2GP-PLYP-D3(BJ)": 12.5, "CCSD(T)": 12.6}, {"member": "e⁻ + GeH(OMe) → GeH⁺ + OCH3 + 2 e⁻", "ωB97M-V": 11.4, "PBE0-D3(BJ)": 11.45, "r²SCAN-D4": 11.62, "B2GP-PLYP-D3(BJ)": 11.56, "CCSD(T)": 11.6}, {"member": "e⁻ + SnH(OMe) → SnH⁺ + OCH3 + 2 e⁻", "ωB97M-V": 10.48, "PBE0-D3(BJ)": 10.46, "r²SCAN-D4": 10.6, "B2GP-PLYP-D3(BJ)": 10.59, "CCSD(T)": 10.64}, {"member": "e⁻ + PH(OMe) → PH⁺ + OCH3 + 2 e⁻", "ωB97M-V": 13.33, "PBE0-D3(BJ)": 13.45, "r²SCAN-D4": 13.54, "B2GP-PLYP-D3(BJ)": 13.38, "CCSD(T)": 13.45}, {"member": "e⁻ + AsH(OMe) → AsH⁺ + OCH3 + 2 e⁻", "ωB97M-V": 12.19, "PBE0-D3(BJ)": 12.3, "r²SCAN-D4": 12.44, "B2GP-PLYP-D3(BJ)": 12.29, "CCSD(T)": 12.34}, {"member": "e⁻ + SH(OMe) → SH⁺ + OCH3 + 2 e⁻", "ωB97M-V": 12.92, "PBE0-D3(BJ)": 12.75, "r²SCAN-D4": 12.67, "B2GP-PLYP-D3(BJ)": 12.75, "CCSD(T)": 12.88}, {"member": "e⁻ + SeH(OMe) → SeH⁺ + OCH3 + 2 e⁻", "ωB97M-V": 11.84, "PBE0-D3(BJ)": 11.79, "r²SCAN-D4": 11.77, "B2GP-PLYP-D3(BJ)": 11.83, "CCSD(T)": 11.93}, {"member": "e⁻ + TeH(OMe) → TeH⁺ + OCH3 + 2 e⁻", "ωB97M-V": 10.99, "PBE0-D3(BJ)": 10.92, "r²SCAN-D4": 10.87, "B2GP-PLYP-D3(BJ)": 10.98, "CCSD(T)": 11.07}], "agreement": {"margin": 0.05, "all methods": {"on_each_member's_sign": {"agree": 14, "disagree": 0}, "on_each_pair's_order": {"agree": 87, "disagree": 0, "too_close_to_tell": 4}}, "PBE0-D3(BJ) against ωB97M-V": {"on_each_member's_sign": {"agree": 14, "disagree": 0}, "on_each_pair's_order": {"agree": 87, "disagree": 0, "too_close_to_tell": 4}, "mean_difference": -0.01, "mean_absolute_difference_as_percent_of_the_mean_size": 0.7, "mean_absolute_difference_in_changes_between_members_as_percent_of_their_mean_size": 7.5}, "r²SCAN-D4 against ωB97M-V": {"on_each_member's_sign": {"agree": 14, "disagree": 0}, "on_each_pair's_order": {"agree": 87, "disagree": 0, "too_close_to_tell": 4}, "mean_difference": 0.06, "mean_absolute_difference_as_percent_of_the_mean_size": 1.1, "mean_absolute_difference_in_changes_between_members_as_percent_of_their_mean_size": 11.9}, "B2GP-PLYP-D3(BJ) against ωB97M-V": {"on_each_member's_sign": {"agree": 14, "disagree": 0}, "on_each_pair's_order": {"agree": 87, "disagree": 0, "too_close_to_tell": 4}, "mean_difference": 0.0621, "mean_absolute_difference_as_percent_of_the_mean_size": 0.8, "mean_absolute_difference_in_changes_between_members_as_percent_of_their_mean_size": 7.1}, "CCSD(T) against ωB97M-V": {"on_each_member's_sign": {"agree": 14, "disagree": 0}, "on_each_pair's_order": {"agree": 88, "disagree": 0, "too_close_to_tell": 3}, "mean_difference": 0.141, "mean_absolute_difference_as_percent_of_the_mean_size": 1.2, "mean_absolute_difference_in_changes_between_members_as_percent_of_their_mean_size": 6.9}}}, {"quantity": "the threshold at 0 K of dissociative attachment, with the electron on what remains, in eV", "methods_and_checks": ["A threshold is the least energy that an electron has to bring for the parts at rest, with no barrier or resonance calculated, and a negative one means that the step gives out energy. Single points in PySCF, in a triple-zeta basis with diffuse functions (quadruple zeta for CCSD(T)), on ωB97X-D3(BJ) structures, with a shared spin–orbit shift and, unless the value is vertical, zero-point energy. A member may never have been made. Each ion has the lowest form that any start reached. Other isomers weren't searched for, and may lie lower. Thresholds of attachment aren't checked against measurements."], "members": [{"member": "e⁻ + MgH(OMe) → MgH⁻ + OCH3", "ωB97M-V": 3.32, "PBE0-D3(BJ)": 3.07, "r²SCAN-D4": 3.16, "B2GP-PLYP-D3(BJ)": 3.47, "CCSD(T)": 3.4}, {"member": "e⁻ + ZnH(OMe) → ZnH⁻ + OCH3", "ωB97M-V": 2.82, "PBE0-D3(BJ)": 2.7, "r²SCAN-D4": 2.75, "B2GP-PLYP-D3(BJ)": 3.01, "CCSD(T)": 3.03}, {"member": "e⁻ + BH(OMe) → BH⁻ + OCH3", "ωB97M-V": 4.86, "PBE0-D3(BJ)": 4.88, "r²SCAN-D4": 4.85, "B2GP-PLYP-D3(BJ)": 5.06, "CCSD(T)": 4.89}, {"member": "e⁻ + AlH(OMe) → AlH⁻ + OCH3", "ωB97M-V": 3.18, "PBE0-D3(BJ)": 3.05, "r²SCAN-D4": 3.14, "B2GP-PLYP-D3(BJ)": 3.38, "CCSD(T)": 3.24}, {"member": "e⁻ + GaH(OMe) → GaH⁻ + OCH3", "ωB97M-V": 2.16, "PBE0-D3(BJ)": 2.05, "r²SCAN-D4": 2.1, "B2GP-PLYP-D3(BJ)": 2.35, "CCSD(T)": 2.25}, {"member": "e⁻ + InH(OMe) → InH⁻ + OCH3", "ωB97M-V": 1.5, "PBE0-D3(BJ)": 1.36, "r²SCAN-D4": 1.42, "B2GP-PLYP-D3(BJ)": 1.59, "CCSD(T)": 1.53}, {"member": "e⁻ + SiH(OMe) → SiH⁻ + OCH3", "ωB97M-V": 3.53, "PBE0-D3(BJ)": 3.07, "r²SCAN-D4": 2.94, "B2GP-PLYP-D3(BJ)": 3.49, "CCSD(T)": 3.43}, {"member": "e⁻ + GeH(OMe) → GeH⁻ + OCH3", "ωB97M-V": 2.66, "PBE0-D3(BJ)": 2.39, "r²SCAN-D4": 2.27, "B2GP-PLYP-D3(BJ)": 2.75, "CCSD(T)": 2.68}, {"member": "e⁻ + SnH(OMe) → SnH⁻ + OCH3", "ωB97M-V": 2.13, "PBE0-D3(BJ)": 1.89, "r²SCAN-D4": 1.81, "B2GP-PLYP-D3(BJ)": 2.24, "CCSD(T)": 2.17}, {"member": "e⁻ + PH(OMe) → PH⁻ + OCH3", "ωB97M-V": 2.35, "PBE0-D3(BJ)": 2.24, "r²SCAN-D4": 2.17, "B2GP-PLYP-D3(BJ)": 2.42, "CCSD(T)": 2.35}, {"member": "e⁻ + AsH(OMe) → AsH⁻ + OCH3", "ωB97M-V": 1.71, "PBE0-D3(BJ)": 1.64, "r²SCAN-D4": 1.6, "B2GP-PLYP-D3(BJ)": 1.83, "CCSD(T)": 1.76}, {"member": "e⁻ + SH(OMe) → SH⁻ + OCH3", "ωB97M-V": 0.27, "PBE0-D3(BJ)": 0.2, "r²SCAN-D4": 0.09, "B2GP-PLYP-D3(BJ)": 0.28, "CCSD(T)": 0.29}, {"member": "e⁻ + SeH(OMe) → SeH⁻ + OCH3", "ωB97M-V": -0.01, "PBE0-D3(BJ)": -0.08, "r²SCAN-D4": -0.16, "B2GP-PLYP-D3(BJ)": 0.05, "CCSD(T)": 0.06}, {"member": "e⁻ + TeH(OMe) → TeH⁻ + OCH3", "ωB97M-V": -0.05, "PBE0-D3(BJ)": -0.13, "r²SCAN-D4": -0.18, "B2GP-PLYP-D3(BJ)": 0.06, "CCSD(T)": 0.07}], "agreement": {"margin": 0.05, "all methods": {"on_each_member's_sign": {"agree": 12, "disagree": 2}, "on_each_pair's_order": {"agree": 86, "disagree": 2, "too_close_to_tell": 3}}, "PBE0-D3(BJ) against ωB97M-V": {"on_each_member's_sign": {"agree": 12, "disagree": 0, "too_close_to_tell": 2}, "on_each_pair's_order": {"agree": 86, "disagree": 0, "too_close_to_tell": 5}, "mean_difference": -0.15, "mean_absolute_difference_as_percent_of_the_mean_size": 7.0, "mean_absolute_difference_in_changes_between_members_as_percent_of_their_mean_size": 7.8}, "r²SCAN-D4 against ωB97M-V": {"on_each_member's_sign": {"agree": 12, "disagree": 0, "too_close_to_tell": 2}, "on_each_pair's_order": {"agree": 86, "disagree": 2, "too_close_to_tell": 3}, "mean_difference": -0.176, "mean_absolute_difference_as_percent_of_the_mean_size": 8.1, "mean_absolute_difference_in_changes_between_members_as_percent_of_their_mean_size": 10.2}, "B2GP-PLYP-D3(BJ) against ωB97M-V": {"on_each_member's_sign": {"agree": 12, "disagree": 0, "too_close_to_tell": 2}, "on_each_pair's_order": {"agree": 88, "disagree": 0, "too_close_to_tell": 3}, "mean_difference": 0.111, "mean_absolute_difference_as_percent_of_the_mean_size": 5.3, "mean_absolute_difference_in_changes_between_members_as_percent_of_their_mean_size": 5.1}, "CCSD(T) against ωB97M-V": {"on_each_member's_sign": {"agree": 12, "disagree": 0, "too_close_to_tell": 2}, "on_each_pair's_order": {"agree": 88, "disagree": 0, "too_close_to_tell": 3}, "mean_difference": 0.0514, "mean_absolute_difference_as_percent_of_the_mean_size": 3.0, "mean_absolute_difference_in_changes_between_members_as_percent_of_their_mean_size": 4.5}}}]}